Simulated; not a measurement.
{"material": "amorphous SiO₂/largely crystalline HfO₂ with an oxide layer of Pr", "family": "dipole layers between amorphous silica and largely crystalline hafnia", "design": {"dopant": "Pr", "codopant": null, "share": 50}, "added_cations_1e14_per_cm2": {"Pr": 7.26}, "method": "Learned potentials made this structure. NEP89 quenched the two films, and PET-MAD relaxed them, and then, with every mass set to 25 u, melted the middle of the stack at 5000 K, held it at 3200 K for 4.5 ps, cooled it to 1400 K in 9 ps and then to 100 K, and relaxed it. r²SCAN in our DFT code at 500 eV (PAW, Γ point, dipole correction) then relaxed it for up to 12 steps, towards 0.12 eV/Å. Atoms tagged 0 stayed where the potentials put them, and those tagged 2 moved as one body. The undoped stacks' and crystalline oxides' values were calculated beforehand in our DFT code, with the same PAW files. A threshold shift is the vacuum step of a blank, which is the same stack with a layer of HfO₂, less this stack's. The learned potential is poor for open 4f shells, so it melted La in place of Pr, and only the DFT relaxation tells the two apart. There Pr is trivalent, with its 4f electrons held in the core, so their levels are left out of the gap.", "check_against_measurements": "This method missed its check: for six elements, differences between mean shifts were 0.32 V off, where 0.25 was allowed and predicting no change gives 0.44. That supports a large change's direction, and not its size. The other quantities are unchecked. No measured shift was compared for Pr.", "limits": "There is no silicon channel, gate metal or fixed charge, and the layer was put at the interface by hand. The potentials have no explicit long-range electrostatics. PET-MAD's energies favour large dipoles more than r²SCAN's do, so it probably exaggerates differences between layers. The slab's free faces can set its gap. The melt's height is fixed by an assumed volume for each oxide, which the added thickness mostly repeats.", "note": "This is one small glass. Its step scatters from glass to glass by 0.6 to 1.2 V, depending on the layer, so only the mean of many is a prediction. A state's shares are as our DFT code divides it among the atoms, and another division would give other shares.", "caution": "Some of these results are doubtful; see the notes after them.", "zero_of_the_shifts": "The blank only adds HfO₂ to HfO₂, which should shift nothing, yet its vacuum step lies 0.26 ± 0.05 V from that of the stack with no layer, for an unknown cause. So the zero of these shifts is unsure by about that much, and those from the blank were mostly more negative than the measured ones.", "threshold_shift_of_all_cells_V": {"mean": -0.682, "standard_error": 0.071, "cells": 128, "mean_from_the_stack_with_no_layer": -0.417}, "r2SCAN": {"vacuum_step_hafnia_less_silica_eV": 0.558, "slab_gap_eV": 3.219, "highest_filled_state_shares": {"O": 0.96, "Si": 0.0, "Hf": 0.04, "Pr": 0.0}, "lowest_empty_state_shares": {"O": 0.6, "Si": 0.37, "Hf": 0.0, "Pr": 0.02}, "threshold_shift_V": -2.019, "largest_force_left_eV_per_angstrom": 0.119, "dopants": {"Pr": {"effective_coordination_number": 4.93, "oxygen_bond_angstrom": 2.38, "share_of_its_oxygens_on_Si": 0.5, "share_of_its_oxygens_on_Hf": 0.42}}, "Si_O_Si_bridges": 41, "oxygens_on_one_Si": 13, "O_O_bonds": 0}, "structure_from_the_learned_potentials": {"cell_angstrom": [10.5, 10.5, 30.0], "elements": "O Si O O O O O O O O O O O Si Si Si O O Si Si O O O O Si Si O Si Si O Si O Si O O O O Si O Si Si O O O Si O O O O O Si O O O O O O O Si O Si O Si O O Si Si Si Si O O O Hf O O Hf Hf O O O O O O O O O O O O Hf O O O Hf O Hf O O O O O O Hf O Hf O O Hf Hf Hf O O Hf O O O Hf Hf O O O O Hf O Hf Hf O Hf O Hf O Hf O O Hf Hf O O O Hf O O O Hf Pr Pr O Pr O O O Pr O Pr O O O O O Pr Pr O Pr O", "tags": "01100111000100001100110111110001100100111000001010010110000111100011001111121122222111212221111211212221112211212222112211212122112221122211121211111111111111111111", "positions_angstrom": [[9.02, 7.674, 6.326], [7.917, 9.983, 14.253], [2.189, 4.752, 10.128], [6.569, 7.898, 8.936], [5.704, 0.952, 7.978], [5.416, 8.683, 11.618], [7.79, 8.52, 13.637], [2.522, 1.895, 9.787], [7.184, 9.766, 6.388], [5.627, 4.313, 5.76], [6.888, 3.154, 7.645], [0.974, 2.949, 11.598], [9.786, 10.264, 6.286], [10.114, 6.482, 6.664], [3.222, 9.884, 6.606], [6.782, 3.162, 6.017], [9.445, 10.391, 14.667], [8.97, 2.472, 12.109], [4.653, 4.762, 7.026], [9.652, 3.538, 6.301], [3.699, 6.848, 10.777], [0.489, 9.223, 12.618], [3.261, 10.345, 8.158], [5.676, 2.534, 10.044], [5.068, 2.279, 11.535], [2.327, 6.4, 10.113], [1.794, 9.858, 10.364], [1.628, 8.817, 11.596], [9.175, 4.836, 8.923], [6.327, 1.685, 5.526], [5.993, 0.391, 6.454], [4.835, 9.757, 14.112], [1.808, 9.668, 17.512], [0.166, 2.249, 6.159], [3.303, 5.57, 6.602], [9.983, 4.774, 12.94], [5.41, 5.811, 7.992], [2.508, 6.942, 7.018], [6.232, 2.794, 12.533], [7.654, 2.271, 13.161], [8.006, 8.384, 9.553], [2.224, 7.022, 8.611], [3.272, 8.268, 6.526], [9.987, 6.098, 8.256], [8.67, 9.215, 6.817], [1.891, 0.118, 5.985], [8.646, 7.953, 10.864], [4.352, 3.371, 7.862], [3.701, 3.178, 11.662], [10.084, 5.055, 5.854], [0.534, 0.724, 6.689], [9.746, 4.377, 10.328], [1.067, 7.062, 6.307], [7.128, 9.934, 15.704], [8.055, 2.865, 14.56], [8.748, 9.251, 8.438], [8.274, 3.358, 5.445], [9.363, 3.619, 7.884], [5.638, 2.512, 8.451], [4.66, 0.724, 11.805], [4.581, 9.757, 12.532], [7.432, 0.646, 13.209], [9.994, 3.739, 11.777], [4.597, 10.316, 5.886], [0.81, 0.624, 8.318], [6.348, 6.304, 9.192], [2.357, 3.225, 10.74], [5.012, 7.077, 11.71], [2.168, 0.381, 9.208], [7.698, 5.417, 9.187], [0.093, 5.33, 16.795], [1.294, 7.286, 11.052], [0.266, 6.771, 18.058], [1.12, 0.374, 18.364], [7.226, 8.887, 20.914], [1.968, 0.851, 24.122], [1.885, 10.074, 20.448], [0.304, 6.122, 20.067], [3.717, 7.25, 24.554], [3.717, 10.057, 24.495], [7.216, 10.058, 24.502], [7.219, 2.0, 24.553], [3.718, 4.807, 24.5], [8.616, 9.168, 18.72], [7.226, 3.69, 20.895], [2.221, 6.149, 18.39], [8.958, 4.854, 22.546], [3.688, 2.394, 17.074], [8.966, 7.575, 22.739], [8.967, 0.853, 24.125], [5.466, 10.102, 22.541], [8.883, 3.717, 18.948], [3.8, 6.193, 20.35], [5.318, 10.213, 20.381], [0.172, 8.949, 20.854], [1.968, 6.102, 24.127], [1.603, 2.145, 14.617], [7.299, 6.239, 20.738], [8.957, 10.102, 22.541], [5.52, 8.853, 18.84], [7.216, 4.809, 24.508], [5.467, 4.853, 22.546], [5.469, 0.852, 24.126], [7.077, 0.85, 20.633], [5.567, 5.079, 20.424], [3.716, 8.983, 20.974], [3.717, 1.998, 24.552], [0.218, 3.438, 23.027], [0.129, 2.416, 19.246], [2.065, 5.056, 20.307], [1.965, 4.849, 22.544], [7.303, 2.019, 17.184], [3.72, 8.687, 23.024], [1.968, 2.323, 22.735], [5.468, 7.574, 22.741], [1.965, 10.098, 22.539], [3.997, 7.339, 18.559], [8.994, 5.107, 20.401], [0.215, 10.057, 24.492], [0.218, 7.25, 24.552], [8.964, 1.231, 19.103], [5.395, 1.071, 18.744], [0.218, 8.686, 23.023], [1.101, 6.86, 14.362], [7.218, 3.443, 23.03], [8.996, 10.223, 20.468], [7.219, 7.251, 24.555], [3.718, 3.438, 23.026], [0.194, 3.743, 20.867], [7.154, 2.307, 19.23], [0.219, 1.998, 24.552], [8.966, 6.104, 24.13], [5.47, 2.325, 22.741], [8.77, 6.423, 18.588], [7.266, 7.684, 19.277], [5.469, 6.103, 24.13], [8.968, 2.326, 22.738], [0.216, 4.808, 24.498], [5.795, 6.319, 18.691], [3.862, 2.501, 19.095], [3.743, 3.712, 20.849], [1.968, 7.572, 22.737], [4.22, 7.307, 16.56], [7.217, 8.692, 23.027], [8.511, 4.212, 16.454], [1.767, 3.6, 16.283], [6.017, 6.179, 10.783], [2.77, 8.031, 14.841], [3.02, 9.109, 12.446], [2.578, 8.912, 18.75], [2.826, 10.025, 16.326], [5.14, 0.75, 16.391], [1.962, 3.446, 18.932], [9.112, 0.349, 16.973], [7.966, 6.114, 15.209], [3.465, 0.925, 20.29], [0.692, 8.551, 17.026], [0.354, 0.994, 20.688], [4.848, 6.733, 13.264], [6.257, 7.428, 15.102], [0.448, 1.041, 13.327], [5.539, 3.656, 18.967], [9.675, 7.032, 13.31], [10.418, 2.492, 17.114]]}, "structure_after_r2SCAN": {"cell_angstrom": [10.5, 10.5, 30.0], "elements": "O Si O O O O O O O O O O O Si Si Si O O Si Si O O O O Si Si O Si Si O Si O Si O O O O Si O Si Si O O O Si O O O O O Si O O O O O O O Si O Si O Si O O Si Si Si Si O O O Hf O O Hf Hf O O O O O O O O O O O O Hf O O O Hf O Hf O O O O O O Hf O Hf O O Hf Hf Hf O O Hf O O O Hf Hf O O O O Hf O Hf Hf O Hf O Hf O Hf O O Hf Hf O O O Hf O O O Hf Pr Pr O Pr O O O Pr O Pr O O O O O Pr Pr O Pr O", "tags": "01100111000100001100110111110001100100111000001010010110000111100011001111121122222111212221111211212221112211212222112211212122112221122211121211111111111111111111", "positions_angstrom": [[9.02, 7.674, 6.326], [7.896, 9.951, 14.16], [2.149, 4.725, 10.076], [6.569, 7.898, 8.936], [5.704, 0.952, 7.978], [5.338, 8.689, 11.527], [7.753, 8.507, 13.51], [2.521, 1.89, 9.774], [7.184, 9.766, 6.388], [5.627, 4.313, 5.76], [6.888, 3.154, 7.645], [0.945, 2.926, 11.566], [9.786, 10.264, 6.286], [10.114, 6.482, 6.664], [3.222, 9.884, 6.606], [6.782, 3.162, 6.017], [9.419, 10.364, 14.566], [8.934, 2.448, 12.012], [4.653, 4.762, 7.026], [9.652, 3.538, 6.301], [3.665, 6.772, 10.802], [0.405, 9.21, 12.522], [3.261, 10.345, 8.158], [5.671, 2.527, 10.039], [5.039, 2.286, 11.528], [2.298, 6.37, 10.108], [1.789, 9.84, 10.338], [1.584, 8.787, 11.564], [9.175, 4.836, 8.923], [6.327, 1.685, 5.526], [5.993, 0.391, 6.454], [4.832, 9.742, 14.04], [1.81, 9.658, 17.369], [0.166, 2.249, 6.159], [3.303, 5.57, 6.602], [9.947, 4.752, 12.915], [5.41, 5.811, 7.992], [2.508, 6.942, 7.018], [6.201, 2.799, 12.524], [7.641, 2.256, 13.106], [8.012, 8.372, 9.554], [2.224, 7.022, 8.611], [3.272, 8.268, 6.526], [9.987, 6.098, 8.256], [8.67, 9.215, 6.817], [1.891, 0.118, 5.985], [8.659, 7.904, 10.844], [4.352, 3.371, 7.862], [3.686, 3.202, 11.632], [10.084, 5.055, 5.854], [0.534, 0.724, 6.689], [9.758, 4.375, 10.306], [1.067, 7.062, 6.307], [7.126, 9.853, 15.616], [8.113, 2.858, 14.47], [8.748, 9.251, 8.438], [8.274, 3.358, 5.445], [9.363, 3.619, 7.884], [5.638, 2.512, 8.451], [4.606, 0.732, 11.763], [4.534, 9.756, 12.474], [7.399, 0.635, 13.137], [9.972, 3.726, 11.754], [4.597, 10.316, 5.886], [0.81, 0.624, 8.318], [6.348, 6.304, 9.192], [2.331, 3.218, 10.731], [4.986, 7.079, 11.692], [2.168, 0.381, 9.208], [7.698, 5.417, 9.187], [0.196, 5.263, 16.651], [1.256, 7.269, 11.002], [0.322, 6.731, 17.879], [1.069, 0.358, 18.163], [7.277, 8.869, 20.743], [2.008, 0.838, 23.96], [1.916, 10.065, 20.303], [0.343, 6.097, 19.891], [3.757, 7.237, 24.392], [3.757, 10.044, 24.333], [7.256, 10.046, 24.34], [7.259, 1.987, 24.391], [3.757, 4.794, 24.338], [8.652, 9.172, 18.543], [7.269, 3.68, 20.736], [2.277, 6.163, 18.255], [8.997, 4.841, 22.384], [3.748, 2.412, 16.916], [9.006, 7.562, 22.577], [9.006, 0.84, 23.963], [5.506, 10.089, 22.379], [8.904, 3.712, 18.784], [3.846, 6.177, 20.209], [5.344, 10.2, 20.227], [0.205, 8.934, 20.687], [2.007, 6.089, 23.965], [1.642, 2.023, 14.435], [7.348, 6.233, 20.575], [8.996, 10.09, 22.379], [5.568, 8.869, 18.66], [7.255, 4.796, 24.346], [5.506, 4.84, 22.384], [5.508, 0.839, 23.964], [7.092, 0.836, 20.495], [5.614, 5.073, 20.273], [3.763, 8.954, 20.798], [3.757, 1.985, 24.39], [0.258, 3.425, 22.865], [0.158, 2.404, 19.1], [2.107, 5.045, 20.147], [2.005, 4.836, 22.382], [7.331, 1.978, 17.051], [3.759, 8.674, 22.862], [2.008, 2.31, 22.573], [5.507, 7.562, 22.579], [2.005, 10.085, 22.377], [4.034, 7.343, 18.448], [9.034, 5.098, 20.243], [0.255, 10.044, 24.33], [0.258, 7.237, 24.39], [8.989, 1.24, 19.011], [5.417, 1.07, 18.619], [0.258, 8.674, 22.861], [1.17, 6.875, 14.233], [7.257, 3.43, 22.868], [9.033, 10.2, 20.314], [7.259, 7.238, 24.393], [3.758, 3.426, 22.864], [0.227, 3.73, 20.703], [7.177, 2.289, 19.101], [0.259, 1.985, 24.39], [9.006, 6.091, 23.968], [5.51, 2.312, 22.579], [8.817, 6.407, 18.407], [7.314, 7.672, 19.112], [5.508, 6.09, 23.968], [9.007, 2.314, 22.576], [0.256, 4.795, 24.336], [5.83, 6.324, 18.548], [3.895, 2.506, 18.939], [3.771, 3.7, 20.681], [2.007, 7.559, 22.575], [4.286, 7.318, 16.44], [7.257, 8.679, 22.865], [8.61, 4.163, 16.374], [1.79, 3.46, 16.136], [5.999, 6.181, 10.771], [2.847, 8.076, 14.783], [2.974, 9.095, 12.418], [2.604, 8.925, 18.597], [2.868, 10.033, 16.218], [5.142, 0.657, 16.324], [1.986, 3.427, 18.749], [9.103, 0.356, 16.871], [8.094, 6.14, 15.137], [3.476, 0.912, 20.113], [0.75, 8.516, 16.834], [0.414, 0.989, 20.53], [4.862, 6.773, 13.255], [6.302, 7.418, 15.049], [0.328, 0.99, 13.156], [5.574, 3.656, 18.814], [9.664, 6.987, 13.363], [10.386, 2.455, 16.95]]}, "notes_on_the_results": {"known_limit": "Where our DFT code holds a lanthanide's 4f shell in the core, it uses pslibrary's PAW files with an added f projector. That projector was set by agreement with VASP, so a repeat in VASP isn't wholly independent. "}, "run_times": ["melt and quench of 2 cells with the learned potential PET-MAD, 64 runs (164 atoms): 1,977 to 4,476 s each on 4 vCPUs (AMD EPYC, Intel Xeon).", "r²SCAN relaxation in our DFT code, 128 runs (164 atoms): 141 to 1,120 s each on 16 vCPUs (AMD EPYC, Intel Xeon).", "HSE06 single point in our DFT code, 4 runs (164 atoms): 504 to 854 s each on 16 vCPUs (AMD EPYC, Intel Xeon)."]}